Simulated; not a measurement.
{"formula": "BaPt3Ge3", "space_group": "Pm-3n", "property": "electric field gradients and quadrupole couplings", "method": {"name": "r²SCAN", "program": "dft", "known_error": "In our tests on 74 crystals, 83 quadrupole couplings of various elements lay typically 10% from the measured ones, and within 25% four times in five, though small ones can be far off."}, "notes": ["Spin–orbit coupling is left out, which can move the gradients at and beside Pt. In our tests it moved some heavy elements' by next to nothing, and Bi's in Bi₂Se₃ by over half."], "caution": "Some of these results are doubtful; see the notes after them.", "values": {"sites": null}, "structure": {"cell": {"a": 6.877}, "sites": [["Ba", "2a", 0, 0, 0], ["Pt", "6c", 0.25, 0, 0.5], ["Ge", "6d", 0.25, 0.5, 0]], "relaxed_in": "r²SCAN", "starting_structure": "a calculated one from the Alexandria database"}, "ground_state": {"method": "r²SCAN", "program": "dft", "energy_above_hull_meV_per_atom": 101, "magnetic_order": "none"}, "notes_on_the_results": {"notes": ["The gradients are for atoms at rest. Vzz is the tensor's principal value of largest size, in 10²¹ V/m², and η its asymmetry. None is given as a value, since a gradient at Pt didn't settle.", "The gradient at Pt didn't settle, since its Vzz of about −0.05 changes by 0.36 on a coarser mesh of k-points.", "Vzz at other sites: Ba 0 by symmetry, Ge −3.60.", "At another element's site that isn't called unsure, a coarser mesh of k-points may change the gradient by up to a quarter, or by 0.04 × 10²¹ V/m² where it is small."]}, "run_times": {"this_property": ["r²SCAN single point with electric field gradients, 2 runs (14 atoms, 800 eV cutoff): 58 s (7×7×7 k-mesh) and 1.7 min (686 k-points) on 4 vCPUs (Intel Xeon)."]}}